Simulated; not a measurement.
{"series": "Core levels of the products of the adsorption of ClF3 on Si₀.₅Ge₀.₅(100)", "what_changes": "how the surface is ended", "about": "These values are gathered from the members' own records, and the series may have further members that aren't given here. A pair of members is compared in the methods that have both. The methods disagree on it if two put it in opposite orders, each by more than any stated margin, and it's otherwise too close to tell if one is within that margin. Signs are counted likewise. A percentage is null where the mean size is within the margin. Agreement between methods doesn't show that they're right.", "quantities": [{"quantity": "Cl 2p3/2 binding energy from the clean face's vacuum level, in eV", "methods_and_checks": ["Plane-wave PAW DFT in VASP 6.6.1, as the difference of total energies with and without a core hole, corrected on a surface for the hole's periodic images. Each functional takes the same structure, which r²SCAN+rVV10 in our DFT code relaxed, mostly from a learned potential's proposal. Each element's binding energies are tied to one measured line, so the functionals' agreement on their size shows little, and it's their changes between members that test them. The runs have a frozen core, and on our test molecules r²SCAN's 2p shifts of Al, Si, P and S were on average 6 to 7% larger than all-electron PySCF's, by up to 0.6 eV, and some metals' were off by as large a share or more. A small shift whose initial- and final-state parts nearly cancel can be off by a larger one. A member with unlike atoms of an element gives the sort that its note names. Unless the quantity names an element, that atom can be of another element from one member to the next, as the one that binds comes first. Outside metals each face has its own zero, its vacuum level, so a change of binding energy between faces includes that of their potentials, and spectra wouldn't show it as it stands. Members can differ in their site and coverage, and their own records have the known errors."], "members": [{"member": "bare Si₀.₅Ge₀.₅(100), with buckled dimers (p(2×2))", "note": "2p3/2 of Cl, bonded to Ge of the surface", "r²SCAN": 203.24, "HSE06": 203.19, "PBEsol": 203.21}, {"member": "Si₀.₅Ge₀.₅(100)-(2×1), with one Cl on each dimer atom", "note": "2p3/2 of Cl, bonded to Si of the surface", "r²SCAN": 205.39, "HSE06": 205.38, "PBEsol": 205.29}, {"member": "Si₀.₅Ge₀.₅(100)-(2×1), with one H on each dimer atom", "note": "2p3/2 of Cl, bonded to Si of the surface", "r²SCAN": 203.76, "HSE06": 203.7, "PBEsol": 203.73}, {"member": "Si₀.₅Ge₀.₅(100), with OH on each dimer's Si and H on its Ge, on alternate sides of the row", "note": "2p3/2 of Cl, bonded to Si of the surface", "r²SCAN": 204.41, "HSE06": 204.39, "PBEsol": 204.35}], "agreement": {"margin": 0.1, "all methods": {"on_each_member's_sign": {"agree": 4, "disagree": 0}, "on_each_pair's_order": {"agree": 6, "disagree": 0}}, "HSE06 against r²SCAN": {"on_each_member's_sign": {"agree": 4, "disagree": 0}, "on_each_pair's_order": {"agree": 6, "disagree": 0}, "mean_difference": -0.035, "mean_absolute_difference_as_percent_of_the_mean_size": 0.0, "mean_absolute_difference_in_changes_between_members_as_percent_of_their_mean_size": 2.5}, "PBEsol against r²SCAN": {"on_each_member's_sign": {"agree": 4, "disagree": 0}, "on_each_pair's_order": {"agree": 6, "disagree": 0}, "mean_difference": -0.055, "mean_absolute_difference_as_percent_of_the_mean_size": 0.0, "mean_absolute_difference_in_changes_between_members_as_percent_of_their_mean_size": 3.4}}}, {"quantity": "shift from free ClF3's Cl bonded to 3 F, in eV", "methods_and_checks": ["Plane-wave PAW DFT in VASP 6.6.1, as the difference of total energies with and without a core hole, corrected on a surface for the hole's periodic images. Each functional takes the same structure, which r²SCAN+rVV10 in our DFT code relaxed, mostly from a learned potential's proposal. Each element's binding energies are tied to one measured line, so the functionals' agreement on their size shows little, and it's their changes between members that test them. The runs have a frozen core, and on our test molecules r²SCAN's 2p shifts of Al, Si, P and S were on average 6 to 7% larger than all-electron PySCF's, by up to 0.6 eV, and some metals' were off by as large a share or more. A small shift whose initial- and final-state parts nearly cancel can be off by a larger one. A member with unlike atoms of an element gives the sort that its note names. Unless the quantity names an element, that atom can be of another element from one member to the next, as the one that binds comes first. Outside metals each face has its own zero, its vacuum level, so a change of binding energy between faces includes that of their potentials, and spectra wouldn't show it as it stands. Members can differ in their site and coverage, and their own records have the known errors."], "members": [{"member": "bare Si₀.₅Ge₀.₅(100), with buckled dimers (p(2×2))", "note": "2p3/2 of Cl, bonded to Ge of the surface; counted from free ClF3's Cl bonded to 3 F", "r²SCAN": -9.55, "HSE06": -9.93, "PBEsol": -9.37}, {"member": "Si₀.₅Ge₀.₅(100)-(2×1), with one Cl on each dimer atom", "note": "2p3/2 of Cl, bonded to Si of the surface; counted from free ClF3's Cl bonded to 3 F", "r²SCAN": -7.4, "HSE06": -7.73, "PBEsol": -7.29}, {"member": "Si₀.₅Ge₀.₅(100)-(2×1), with one H on each dimer atom", "note": "2p3/2 of Cl, bonded to Si of the surface; counted from free ClF3's Cl bonded to 3 F", "r²SCAN": -9.02, "HSE06": -9.42, "PBEsol": -8.85}, {"member": "Si₀.₅Ge₀.₅(100), with OH on each dimer's Si and H on its Ge, on alternate sides of the row", "note": "2p3/2 of Cl, bonded to Si of the surface; counted from free ClF3's Cl bonded to 3 F", "r²SCAN": -8.38, "HSE06": -8.73, "PBEsol": -8.23}], "agreement": {"margin": 0.1, "all methods": {"on_each_member's_sign": {"agree": 4, "disagree": 0}, "on_each_pair's_order": {"agree": 6, "disagree": 0}}, "HSE06 against r²SCAN": {"on_each_member's_sign": {"agree": 4, "disagree": 0}, "on_each_pair's_order": {"agree": 6, "disagree": 0}, "mean_difference": -0.365, "mean_absolute_difference_as_percent_of_the_mean_size": 4.3, "mean_absolute_difference_in_changes_between_members_as_percent_of_their_mean_size": 3.4}, "PBEsol against r²SCAN": {"on_each_member's_sign": {"agree": 4, "disagree": 0}, "on_each_pair's_order": {"agree": 6, "disagree": 0}, "mean_difference": 0.153, "mean_absolute_difference_as_percent_of_the_mean_size": 1.8, "mean_absolute_difference_in_changes_between_members_as_percent_of_their_mean_size": 3.2}}}, {"quantity": "F 1s binding energy from the clean face's vacuum level, in eV", "methods_and_checks": ["Plane-wave PAW DFT in VASP 6.6.1, as the difference of total energies with and without a core hole, corrected on a surface for the hole's periodic images. Each functional takes the same structure, which r²SCAN+rVV10 in our DFT code relaxed, mostly from a learned potential's proposal. Each element's binding energies are tied to one measured line, so the functionals' agreement on their size shows little, and it's their changes between members that test them. The runs have a frozen core, and on our test molecules r²SCAN's 2p shifts of Al, Si, P and S were on average 6 to 7% larger than all-electron PySCF's, by up to 0.6 eV, and some metals' were off by as large a share or more. A small shift whose initial- and final-state parts nearly cancel can be off by a larger one. A member with unlike atoms of an element gives the sort that its note names. Unless the quantity names an element, that atom can be of another element from one member to the next, as the one that binds comes first. Outside metals each face has its own zero, its vacuum level, so a change of binding energy between faces includes that of their potentials, and spectra wouldn't show it as it stands. Members can differ in their site and coverage, and their own records have the known errors."], "members": [{"member": "bare Si₀.₅Ge₀.₅(100), with buckled dimers (p(2×2))", "note": "1s of F, bonded to Si of the surface; the mean of 1 at 689.88 and 2 at 690.34 in r²SCAN", "r²SCAN": 690.19, "HSE06": 690.04, "PBEsol": 690.12}, {"member": "Si₀.₅Ge₀.₅(100)-(2×1), with one Cl on each dimer atom", "note": "1s of F, bonded to Si of the surface", "r²SCAN": 691.9, "HSE06": 691.81, "PBEsol": 691.75}, {"member": "Si₀.₅Ge₀.₅(100)-(2×1), with one H on each dimer atom", "note": "1s of F, bonded to Si of the surface; the mean of 2 at 690.19 and 1 at 690.33 in r²SCAN", "r²SCAN": 690.24, "HSE06": 690.09, "PBEsol": 690.15}, {"member": "Si₀.₅Ge₀.₅(100), with OH on each dimer's Si and H on its Ge, on alternate sides of the row", "note": "1s of F, bonded to Si of the surface; the mean of 2 at 689.47 and 1 at 690.87 in r²SCAN", "r²SCAN": 689.94, "HSE06": 689.84, "PBEsol": 689.88}], "agreement": {"margin": 0.1, "all methods": {"on_each_member's_sign": {"agree": 4, "disagree": 0}, "on_each_pair's_order": {"agree": 5, "disagree": 0, "too_close_to_tell": 1}}, "HSE06 against r²SCAN": {"on_each_member's_sign": {"agree": 4, "disagree": 0}, "on_each_pair's_order": {"agree": 5, "disagree": 0, "too_close_to_tell": 1}, "mean_difference": -0.123, "mean_absolute_difference_as_percent_of_the_mean_size": 0.0, "mean_absolute_difference_in_changes_between_members_as_percent_of_their_mean_size": 3.9}, "PBEsol against r²SCAN": {"on_each_member's_sign": {"agree": 4, "disagree": 0}, "on_each_pair's_order": {"agree": 5, "disagree": 0, "too_close_to_tell": 1}, "mean_difference": -0.0925, "mean_absolute_difference_as_percent_of_the_mean_size": 0.0, "mean_absolute_difference_in_changes_between_members_as_percent_of_their_mean_size": 4.9}}}, {"quantity": "shift from free ClF3's F bonded to Cl, in eV", "methods_and_checks": ["Plane-wave PAW DFT in VASP 6.6.1, as the difference of total energies with and without a core hole, corrected on a surface for the hole's periodic images. Each functional takes the same structure, which r²SCAN+rVV10 in our DFT code relaxed, mostly from a learned potential's proposal. Each element's binding energies are tied to one measured line, so the functionals' agreement on their size shows little, and it's their changes between members that test them. The runs have a frozen core, and on our test molecules r²SCAN's 2p shifts of Al, Si, P and S were on average 6 to 7% larger than all-electron PySCF's, by up to 0.6 eV, and some metals' were off by as large a share or more. A small shift whose initial- and final-state parts nearly cancel can be off by a larger one. A member with unlike atoms of an element gives the sort that its note names. Unless the quantity names an element, that atom can be of another element from one member to the next, as the one that binds comes first. Outside metals each face has its own zero, its vacuum level, so a change of binding energy between faces includes that of their potentials, and spectra wouldn't show it as it stands. Members can differ in their site and coverage, and their own records have the known errors."], "members": [{"member": "bare Si₀.₅Ge₀.₅(100), with buckled dimers (p(2×2))", "note": "1s of F, bonded to Si of the surface; the mean of 1 at -3.28 and 2 at -2.82 in r²SCAN; counted from free ClF3's F bonded to Cl (the mean of 3 such atoms, at 693.16 eV in r²SCAN, which lie from 692.35 to 694.77)", "r²SCAN": -2.97, "HSE06": -3.08, "PBEsol": -3.05}, {"member": "Si₀.₅Ge₀.₅(100)-(2×1), with one Cl on each dimer atom", "note": "1s of F, bonded to Si of the surface; counted from free ClF3's F bonded to Cl (the mean of 3 such atoms, at 693.16 eV in r²SCAN, which lie from 692.35 to 694.77)", "r²SCAN": -1.26, "HSE06": -1.3, "PBEsol": -1.43}, {"member": "Si₀.₅Ge₀.₅(100)-(2×1), with one H on each dimer atom", "note": "1s of F, bonded to Si of the surface; the mean of 2 at -2.97 and 1 at -2.83 in r²SCAN; counted from free ClF3's F bonded to Cl (the mean of 3 such atoms, at 693.16 eV in r²SCAN, which lie from 692.35 to 694.77)", "r²SCAN": -2.92, "HSE06": -3.02, "PBEsol": -3.02}, {"member": "Si₀.₅Ge₀.₅(100), with OH on each dimer's Si and H on its Ge, on alternate sides of the row", "note": "1s of F, bonded to Si of the surface; the mean of 2 at -3.69 and 1 at -2.29 in r²SCAN; counted from free ClF3's F bonded to Cl (the mean of 3 such atoms, at 693.16 eV in r²SCAN, which lie from 692.35 to 694.77)", "r²SCAN": -3.22, "HSE06": -3.27, "PBEsol": -3.3}], "agreement": {"margin": 0.1, "all methods": {"on_each_member's_sign": {"agree": 4, "disagree": 0}, "on_each_pair's_order": {"agree": 5, "disagree": 0, "too_close_to_tell": 1}}, "HSE06 against r²SCAN": {"on_each_member's_sign": {"agree": 4, "disagree": 0}, "on_each_pair's_order": {"agree": 5, "disagree": 0, "too_close_to_tell": 1}, "mean_difference": -0.075, "mean_absolute_difference_as_percent_of_the_mean_size": 2.9, "mean_absolute_difference_in_changes_between_members_as_percent_of_their_mean_size": 4.4}, "PBEsol against r²SCAN": {"on_each_member's_sign": {"agree": 4, "disagree": 0}, "on_each_pair's_order": {"agree": 5, "disagree": 0, "too_close_to_tell": 1}, "mean_difference": -0.107, "mean_absolute_difference_as_percent_of_the_mean_size": 4.1, "mean_absolute_difference_in_changes_between_members_as_percent_of_their_mean_size": 4.9}}}, {"quantity": "shift from the substrate's own line, of a surface atom that the species has changed, in eV", "methods_and_checks": ["Plane-wave PAW DFT in VASP 6.6.1, as the difference of total energies with and without a core hole, corrected on a surface for the hole's periodic images. Each functional takes the same structure, which r²SCAN+rVV10 in our DFT code relaxed, mostly from a learned potential's proposal. Each element's binding energies are tied to one measured line, so the functionals' agreement on their size shows little, and it's their changes between members that test them. The runs have a frozen core, and on our test molecules r²SCAN's 2p shifts of Al, Si, P and S were on average 6 to 7% larger than all-electron PySCF's, by up to 0.6 eV, and some metals' were off by as large a share or more. A small shift whose initial- and final-state parts nearly cancel can be off by a larger one. A member with unlike atoms of an element gives the sort that its note names. Unless the quantity names an element, that atom can be of another element from one member to the next, as the one that binds comes first. Outside metals each face has its own zero, its vacuum level, so a change of binding energy between faces includes that of their potentials, and spectra wouldn't show it as it stands. Members can differ in their site and coverage, and their own records have the known errors."], "members": [{"member": "bare Si₀.₅Ge₀.₅(100), with buckled dimers (p(2×2))", "note": "2p3/2 of surface Si bonded to Si and 2 Ge, and to F of the species", "r²SCAN": 1.07, "HSE06": 1.09, "PBEsol": 0.96}, {"member": "Si₀.₅Ge₀.₅(100)-(2×1), with one Cl on each dimer atom", "note": "2p3/2 of surface Si bonded to Cl and Ge, and to F and Cl of the species", "r²SCAN": 2.85, "HSE06": 2.83, "PBEsol": 2.57}, {"member": "Si₀.₅Ge₀.₅(100)-(2×1), with one H on each dimer atom", "note": "2p3/2 of surface Si bonded to Si and Ge, and to 2 F of the species", "r²SCAN": 2.15, "HSE06": 2.16, "PBEsol": 1.93}, {"member": "Si₀.₅Ge₀.₅(100), with OH on each dimer's Si and H on its Ge, on alternate sides of the row", "note": "2p3/2 of surface Si bonded to O and Ge, and to F and Cl of the species", "r²SCAN": 3.31, "HSE06": 3.28, "PBEsol": 3.01}], "agreement": {"margin": 0.1, "all methods": {"on_each_member's_sign": {"agree": 4, "disagree": 0}, "on_each_pair's_order": {"agree": 6, "disagree": 0}}, "HSE06 against r²SCAN": {"on_each_member's_sign": {"agree": 4, "disagree": 0}, "on_each_pair's_order": {"agree": 6, "disagree": 0}, "mean_difference": -0.005, "mean_absolute_difference_as_percent_of_the_mean_size": 0.9, "mean_absolute_difference_in_changes_between_members_as_percent_of_their_mean_size": 2.4}, "PBEsol against r²SCAN": {"on_each_member's_sign": {"agree": 4, "disagree": 0}, "on_each_pair's_order": {"agree": 6, "disagree": 0}, "mean_difference": -0.228, "mean_absolute_difference_as_percent_of_the_mean_size": 9.7, "mean_absolute_difference_in_changes_between_members_as_percent_of_their_mean_size": 8.5}}}]}